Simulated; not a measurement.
{"formula": "MgPt3O6", "space_group": "Cmmm", "property": "self-trapping of a carrier as a small polaron", "of": {"carrier": "hole"}, "method": {"name": "r²SCAN supercell at one k-point, searched from several distortions in PBEsol, with the carrier's self-interaction avoided by taking its energy from an orbital of the distorted, neutral cell and its forces from a run with a twentieth of it", "program": "VASP 6.6.1, with our DFT code for the permittivities", "known_error": "In 34 cases in oxides and halides, of which only three were free holes, it agreed with measurement on whether a carrier traps itself."}, "notes": ["A starting distortion around a single atom was calculated for Pt and O, and for no other element. Much of the valence-band top lies on Pt.", "Only a few of the crystal's bonds and sites were distorted, so a trap elsewhere isn't ruled out.", "The values leave out spin–orbit coupling."], "caution": "The crystal's structure or ground state is in some doubt; see the notes after the results.", "values": {"trapping_energy_eV": 0.0}, "structure": {"cell": {"a": 7.094, "b": 9.909, "c": 3.187}, "sites": [["Mg", "2a", 0, 0, 0], ["Pt", "2b", 0.5, 0, 0], ["Pt", "4f", 0.25, 0.25, 0.5], ["O", "4j", 0, 0.1482, 0.5], ["O", "8p", 0.2129, 0.3727, 0]], "relaxed_in": "r²SCAN", "starting_structure": "a calculated one from the Materials Project"}, "ground_state": {"method": "r²SCAN", "program": "our DFT code", "energy_above_hull_meV_per_atom": 0, "magnetic_order": "none"}, "notes_on_the_results": {"notes": ["The supercell has 80 atoms, and its images lie 9.5 Å apart. In that cell, at one k-point, VASP relaxed three starting distortions with PBEsol, in which none bound the hole, and then the likeliest of them with r²SCAN. In r²SCAN, at that k-point, the undistorted cell's highest filled orbital is 97% on Pt, counting only what lies within spheres about the atoms.", "No self-trapped hole was found. From the likeliest starting structure it spread through the cell in both functionals, even when the forces that it exerts on the atoms were artificially increased. So the trapping energy is given as 0. A large polaron, wider than the cell, isn't ruled out.", "The remaining notes are on the crystal's structure and ground state.", "In our tests on compounds of Rh, Ir, Pd, Pt or Au with oxygen or a halogen, so narrow a gap in r²SCAN was typically 45 to 65% narrower than HSE06's, which may itself be too wide."]}, "run_times": {"this_property": ["Our DFT code, r²SCAN single point (10 atoms, 105 k-points): 5 s on 4 vCPUs (Intel Xeon).", "Our DFT code, r²SCAN DFPT Γ-point phonons, permittivity and Born charges with their ground state (10 atoms, 336 k-points, 1,344-point k-mesh for the field's response in a reduced basis): 13 min on 16 vCPUs (Intel Xeon)."]}}